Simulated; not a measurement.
{"formula": "Pt2Te3", "space_group": "R-3m", "property": "relaxed structure and formation energy", "method": {"name": "r²SCAN+rVV10", "program": "our DFT code", "known_error": "On layered crystals in our tests, it missed measured formation enthalpies by 0.08 eV per atom and volumes by 1.9% on average. Its competing phases and elements may have used any of our builds. Put on one zero, their energies agreed within 0.13 meV per atom in nine of ten, but about one magnetic run in fifty ended in another state."}, "notes": ["The values with spin–orbit coupling rest on a further run, with no atom moved. All the others leave it out. In our tests on six compounds, our DFT code and VASP differed by 0.01 eV per atom on average in the coupling's effect on the formation energy.", "The hull is built from a list of measured and predicted phases of these elements, in the same method. Most of those were relaxed by a learned potential and then loosely by DFT, which in a few left the potential's cell as it was.", "In our tests the cohesive energies of 22 transition metals missed by 0.4 eV per atom on average, and a compound carries its elements' errors in proportion.", "The states at the Fermi level are averaged over about 0.1 eV.", "A label such as Pt1 counts that element's sites, in the structure's order.", "The formation energy is relative to fcc Pt and trigonal Te."], "structure": {"cell": {"a": 4.012, "c": 51.682}, "sites": [["Pt", "6c", 0, 0, 0.0514], ["Pt", "6c", 0, 0, 0.1526], ["Te", "6c", 0, 0, 0.255], ["Te", "6c", 0, 0, 0.3585], ["Te", "6c", 0, 0, 0.4626]], "relaxed_in": "r²SCAN+rVV10", "before_relaxation": {"source": "a calculated one from the Materials Project", "space_group": "C2/m", "cell": {"a": 7.032, "b": 4.058, "c": 17.73, "beta": 97.34}, "sites": [["Pt", "4i", 0.0423, 0, 0.1501], ["Pt", "4i", 0.153, 0, 0.4579], ["Te", "4i", 0.2655, 0, 0.7707], ["Te", "4i", 0.3512, 0, 0.0729], ["Te", "4i", 0.4638, 0, 0.3888]]}}, "values": {"formation_energy_eV_per_atom": -0.415, "energy_above_hull_meV_per_atom": 0, "cohesive_energy_eV_per_atom": 4.37, "band_gap_eV": 0.0, "states_at_fermi_level_per_eV_per_atom": 0.26, "unenhanced_sommerfeld_coefficient_mJ_per_K2_per_mol_of_atoms": 0.61, "density_g_per_cm3": 10.69, "volume_Å3_per_atom": 24.01, "magnetic_order": "none", "formation_energy_with_spin_orbit_eV_per_atom": -0.387, "band_gap_with_spin_orbit_eV": 0.0, "states_at_fermi_level_with_spin_orbit_per_eV_per_atom": 0.26, "dimensions_of_bonding": 2, "is_polar": false, "nearest_neighbours_Å": {"Pt–Te": 2.61}, "neighbours": {"Pt1": "6 Te (3 at 2.68 and 3 at 2.70 Å) [PtTe₆ octahedron, angles 84 to 97°]", "Pt2": "3 Te at 2.61 Å and 3 Pt at 2.73 Å", "Te1": "3 Pt at 2.70 Å", "Te2": "3 Pt at 2.68 Å", "Te3": "3 Pt at 2.61 Å"}, "lowest_mixture_of_other_formulas": [{"formula": "Pt3Te4", "space_group": "R-3m", "share_of_atoms": 0.7, "formation_energy_eV_per_atom": -0.408, "structure_is_from": "the Materials Project"}, {"formula": "PtTe2", "space_group": "P-3m1", "share_of_atoms": 0.3, "formation_energy_eV_per_atom": -0.427, "structure_is_from": "the Materials Project"}], "energy_above_that_mixture_meV_per_atom": -2}, "measured": ["Measured at an unlisted temperature: a = 4.003 Å and c = 50.890 Å (Zeitschrift für Kristallographie 193, 217, 1990; COD 8104023). The relaxed volume is 2.0% larger. In the measured cell, the relaxed fractional coordinates put every atom within 0.24 Å of its measured place. One Te atom's 3 nearest Te in the measured crystal lie at a mean of 3.19 Å, and in the relaxed one the same atoms lie at a mean of 3.48 Å. One Pt atom's 3 nearest Te in the measured crystal lie at a mean of 2.72 Å, and in the relaxed one the same atoms lie at a mean of 2.61 Å. Either the calculation or the measurement may be at fault, since published coordinates are often much less sure than the cell.", "Measured: volume 23.54 Å³/atom (diffraction)."], "notes_on_the_results": {"notes": ["DFT reaches this structure both by itself and after a learned potential has taken the relaxation's first steps. No distortion of lower symmetry was looked for, except any that an order of spins or orbitals brings, so the crystal may be unstable against one.", "The crystal's relaxation began in space group C2/m with 10 atoms in the primitive cell, and ended within 0.03 Å of the higher symmetry of space group R-3m.", "Through its 6 Te, Pt1 shares edges with 6 Pt. Through its 3 Te, Pt2 shares corners with 6 Pt (Pt–Te–Pt 100°).", "The strongest bonds, judged by their lengths, form layers, and the shortest contact between those is Te–Te at 3.48 Å.", "No other structure of this formula was found to lie lower.", "The relaxed crystal is itself among the listed phases, one from the Materials Project, and the Materials Project or the COD lists a sample in its space group.", "No lower state came from starting with parallel spins."]}, "run_times": {"relaxation_and_ground_state": ["Our DFT code, r²SCAN+rVV10 single point, 3 runs (10 atoms): from 8 s (36 k-points, spin-polarised) to 25 s (150 k-points, light settings) on 4 vCPUs, summing to 55 s.", "Our DFT code, r²SCAN+rVV10 single point, 2 runs (10 atoms, 150 k-points, spin-polarised, light settings): 6 to 7 s each on 16 vCPUs (AMD EPYC).", "Our DFT code, r²SCAN+rVV10 relaxation, 3 runs (10 atoms): from 6 s (80 k-points, 5 steps) to 13 s (384 k-points, 4 steps) on 16 vCPUs (AMD EPYC), summing to 32 s.", "Our DFT code, r²SCAN+rVV10 single point with band energies (10 atoms, 200 k-points, bands at 282 k-points): 15 s on 16 vCPUs (AMD EPYC).", "Our DFT code, r²SCAN+rVV10 single point with density of states (10 atoms, 98 k-points, 784-point k-mesh for the density of states): 9 s on 16 vCPUs (AMD EPYC).", "Our DFT code, r²SCAN+rVV10+SOC single point with density of states (10 atoms, 98 k-points, 784-point k-mesh for the density of states): 33 s on 16 vCPUs (AMD EPYC).", "Together these used 31 vCPU-minutes."]}}